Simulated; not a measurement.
{"formula": "Ag3SiTe4", "space_group": "Pmn2_1", "property": "relaxed structure and formation energy", "method": {"name": "r²SCAN+rVV10", "program": "dft"}, "notes": ["A learned potential took the relaxation's first steps, and DFT finished it. No distortion of lower symmetry was looked for, except any that an order of spins or orbitals brings, so the crystal may be unstable against one.", "The values with spin–orbit coupling rest on a further run, with no atom moved. All the others leave it out.", "The hull is built from a list of measured and predicted phases of these elements, in the same method. Most of those were relaxed by a learned potential and then loosely by DFT, which in a few left the potential's cell as it was.", "In our tests the cohesive energies of 22 transition metals missed by 0.4 eV per atom on average, and a compound carries its elements' errors in proportion.", "The states at the Fermi level are averaged over about 0.1 eV.", "A label such as Ag1 counts that element's sites, in the structure's order.", "The formation energy is relative to fcc Ag, diamond Si and trigonal Te."], "structure": {"cell": {"a": 8.417, "b": 7.703, "c": 7.348}, "sites": [["Ag", "2a", 0, 0.1446, 0], ["Ag", "4b", 0.2386, 0.3221, 0.4789], ["Si", "2a", 0, 0.8222, 0.4948], ["Te", "2a", 0, 0.1257, 0.6255], ["Te", "2a", 0, 0.8193, 0.1498], ["Te", "4b", 0.2414, 0.6613, 0.6074]], "relaxed_in": "r²SCAN+rVV10", "before_relaxation": {"source": "a calculated one from the Alexandria database", "space_group": "Pmn2_1", "cell": {"a": 8.677, "b": 7.73, "c": 7.434}, "sites": [["Ag", "2a", 0, 0.1487, 0], ["Ag", "4b", 0.2443, 0.3259, 0.4872], ["Si", "2a", 0, 0.8262, 0.4992], ["Te", "2a", 0, 0.1346, 0.6246], ["Te", "2a", 0, 0.8213, 0.1538], ["Te", "4b", 0.2389, 0.6677, 0.6139]]}}, "values": {"formation_energy_eV_per_atom": -0.05, "energy_above_hull_meV_per_atom": 30, "cohesive_energy_eV_per_atom": 3.09, "band_gap_eV": 0.0, "states_at_fermi_level_per_eV_per_atom": 0.49, "unenhanced_sommerfeld_coefficient_mJ_per_K2_per_mol_of_atoms": 1.16, "density_g_per_cm3": 6.01, "volume_Å3_per_atom": 29.78, "magnetic_order": "none", "formation_energy_with_spin_orbit_eV_per_atom": -0.048, "band_gap_with_spin_orbit_eV": 0.0, "states_at_fermi_level_with_spin_orbit_per_eV_per_atom": 0.43, "dimensions_of_bonding": 3, "is_polar": true, "nearest_neighbours_Å": {"Si–Te": 2.52, "Ag–Te": 2.74}, "neighbours": {"Ag1": "4 Te (1 at 2.74 and 3 at 2.76 Å) [AgTe₄ tetrahedron, angles 104 to 112°]", "Ag2": "4 Te (2 at 2.74, 1 at 2.76 and 1 at 2.78 Å) [AgTe₄ tetrahedron, angles 101 to 118°]", "Si": "4 Te (2 at 2.52, 1 at 2.53 and 1 at 2.54 Å) [SiTe₄ tetrahedron]", "Te1": "1 Si at 2.53 Å and 3 Ag (2 at 2.74 and 1 at 2.76 Å)", "Te2": "1 Si at 2.54 Å and 3 Ag (1 at 2.74 and 2 at 2.76 Å)", "Te3": "1 Si at 2.52 Å and 3 Ag (1 at 2.74, 1 at 2.76 and 1 at 2.78 Å)"}, "lowest_mixture_of_other_formulas": [{"formula": "Ag8SiTe6", "space_group": "Pmn2_1", "share_of_atoms": 0.703, "formation_energy_eV_per_atom": -0.085, "structure_is_from": "Alexandria"}, {"formula": "SiTe2", "space_group": "P2_1/c", "share_of_atoms": 0.234, "formation_energy_eV_per_atom": -0.082, "structure_is_by_analogy": true}, {"formula": "Te", "share_of_atoms": 0.062}], "energy_above_that_mixture_meV_per_atom": 30}, "notes_on_the_results": {"notes": ["Through its 4 Te, each Ag shares corners with 8 Ag (Ag–Te–Ag 94 to 115°) and 4 Si. Through its 4 Te, Si shares corners with 12 Ag.", "Another structure of this formula, one from Alexandria in space group I-42m, lies 1 meV per atom above the crystal, which counts as a tie, and has nearly the same volume.", "No lower state came from starting with parallel or opposed spins."], "on_the_method": {"known_error": "On compounds with a large volume per atom in our tests, it missed measured formation enthalpies by 0.06 eV per atom and volumes by 1.7% on average. Its competing phases and elements may have used any of our builds. Put on one zero, their energies agreed within 0.13 meV per atom in nine of ten, but about one magnetic run in fifty ended in another state."}}, "run_times": {"relaxation_and_ground_state": ["The learned potential PET-MAD, first guess at the structure, which DFT may not use (16 atoms): 13 s on 4 vCPUs (AMD EPYC).", "r²SCAN+rVV10 single point, 2 runs (16 atoms): 56 s (72 k-points, light settings) and 88 s (24 k-points, spin-polarised) on 4 vCPUs (Intel Xeon).", "r²SCAN+rVV10 single point, 10 runs (16 atoms): from 25 s to 52 s (both of those: 72 k-points, spin-polarised, light settings) on 16 vCPUs (Intel Xeon), summing to 6.0 min.", "r²SCAN+rVV10 relaxation (16 atoms, 96 k-points, 6 steps): 41 s on 16 vCPUs (Intel Xeon).", "r²SCAN+rVV10 single point with band energies (16 atoms, 96 k-points, bands at 126 k-points): 58 s on 16 vCPUs (Intel Xeon).", "r²SCAN+rVV10 single point with density of states (16 atoms, 54 k-points, 432-point k-mesh for the density of states): 29 s on 16 vCPUs (Intel Xeon).", "r²SCAN+rVV10+SOC single point with density of states (16 atoms, 54 k-points, 432-point k-mesh for the density of states): 3.2 min on 16 vCPUs (Intel Xeon).", "Together these used 3.2 vCPU-hours."]}}